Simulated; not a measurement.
{"series": "H in the O vacancy → the vacancy + H on a nearby anion, in a cell of charge +1, at the vacancy that O204 leaves in a stack of amorphous HfO₂ on amorphous InGa₃Zn₂O₈, and in stacks made from the same glass, by the channel's share of In among In and Ga", "what_changes": "the channel's share of In among In and Ga, and with it the glass's own bonds and built-in field, as it rearranged when its cations were replaced. So a change between members is partly an accident of this small cell, and needn't have the sign of the mean over a film", "about": "These values are gathered from the members' own records, and the series may have further members that aren't given here. A pair of members is compared in the methods that have both. The methods disagree on it if two put it in opposite orders, each by more than any stated margin, and it's otherwise too close to tell if one is within that margin. Signs are counted likewise. A percentage is null where the mean size is within the margin. Agreement between methods doesn't show that they're right.", "quantities": [{"quantity": "the barrier from the start, in eV", "methods_and_checks": ["Plane-wave PAW DFT, with waves that fade out about a cutoff of 510 eV and end at 561, the one k-point (¼, ¼, ¼) and 0.01 eV of Gaussian smearing. A learned potential proposed each route, and r²SCAN and HSE06 each relaxed its ends and its elastic band, unless a member's note says otherwise. The other hybrids are single points on HSE06's path, and the other functionals on r²SCAN's. Each member has its own lowest route, so the partner atoms can differ, as well as what the series changes. A route has a start and an end. Each is this route's own local minimum, with the reactants or the products side by side, and their lowest form can lie well under it. Against 10 measured activation energies of H₂'s reaction with dangling bonds and of the H's loss, with zero-point terms, HSE06 was 0.35 eV off on average (16% of their size). That missed our marks, but beat predicting no change between like cases. The others' mean misses were: HISS 0.36 eV (17%), r²SCAN 0.39 eV (18%). At the Si and Ge of a channel, its barriers counted from H₂ in the gas were on average 0.33 eV too low (21%), and its energies to free an H atom 0.48 eV too high (18%). Some of the measured barriers count from H₂ dissolved in the oxide, which could move that first error by 0.1 eV (6%) either way. Those are all in Si, SiGe, SiC or SiO₂, and no other material's, passivant's or step's energy was checked."], "members": [{"member": "25%: a vacancy of O, with amorphous InGa₃Zn₂O₈", "note": "In r²SCAN another route's end, with the products placed otherwise, lies 0.38 eV under this one's, so the barrier from there is that much higher.", "HSE06": 1.63, "HISS": 1.78, "r²SCAN": 1.63}, {"member": "50%: a vacancy of O, with amorphous InGaZnO₄", "HSE06": 1.93, "HISS": 2.09, "r²SCAN": 1.93}, {"member": "75%: a vacancy of O, with amorphous In₃GaZn₂O₈", "note": "In r²SCAN another route's end, with the products placed otherwise, lies 0.21 eV under this one's, so the barrier from there is that much higher.", "HSE06": 1.78, "HISS": 1.97, "r²SCAN": 1.69}], "agreement": {"margin": 0.05, "all methods": {"on_each_member's_sign": {"agree": 3, "disagree": 0}, "on_each_pair's_order": {"agree": 3, "disagree": 0}}, "HISS against HSE06": {"on_each_member's_sign": {"agree": 3, "disagree": 0}, "on_each_pair's_order": {"agree": 3, "disagree": 0}, "mean_difference": 0.167, "mean_absolute_difference_as_percent_of_the_mean_size": 9.4, "mean_absolute_difference_in_changes_between_members_as_percent_of_their_mean_size": 13.3}, "r²SCAN against HSE06": {"on_each_member's_sign": {"agree": 3, "disagree": 0}, "on_each_pair's_order": {"agree": 3, "disagree": 0}, "mean_difference": -0.03, "mean_absolute_difference_as_percent_of_the_mean_size": 1.7, "mean_absolute_difference_in_changes_between_members_as_percent_of_their_mean_size": 30.0}}}, {"quantity": "the reverse barrier, in eV", "methods_and_checks": ["Plane-wave PAW DFT, with waves that fade out about a cutoff of 510 eV and end at 561, the one k-point (¼, ¼, ¼) and 0.01 eV of Gaussian smearing. A learned potential proposed each route, and r²SCAN and HSE06 each relaxed its ends and its elastic band, unless a member's note says otherwise. The other hybrids are single points on HSE06's path, and the other functionals on r²SCAN's. Each member has its own lowest route, so the partner atoms can differ, as well as what the series changes. A route has a start and an end. Each is this route's own local minimum, with the reactants or the products side by side, and their lowest form can lie well under it. Against 10 measured activation energies of H₂'s reaction with dangling bonds and of the H's loss, with zero-point terms, HSE06 was 0.35 eV off on average (16% of their size). That missed our marks, but beat predicting no change between like cases. The others' mean misses were: HISS 0.36 eV (17%), r²SCAN 0.39 eV (18%). At the Si and Ge of a channel, its barriers counted from H₂ in the gas were on average 0.33 eV too low (21%), and its energies to free an H atom 0.48 eV too high (18%). Some of the measured barriers count from H₂ dissolved in the oxide, which could move that first error by 0.1 eV (6%) either way. Those are all in Si, SiGe, SiC or SiO₂, and no other material's, passivant's or step's energy was checked."], "members": [{"member": "25%: a vacancy of O, with amorphous InGa₃Zn₂O₈", "note": "In r²SCAN another route's end, with the products placed otherwise, lies 0.38 eV under this one's, so the barrier from there is that much higher.", "HSE06": 0.11, "HISS": 0.14, "r²SCAN": 0.06}, {"member": "50%: a vacancy of O, with amorphous InGaZnO₄", "HSE06": 0.51, "HISS": 0.56, "r²SCAN": 0.43}, {"member": "75%: a vacancy of O, with amorphous In₃GaZn₂O₈", "note": "In r²SCAN another route's end, with the products placed otherwise, lies 0.21 eV under this one's, so the barrier from there is that much higher.", "HSE06": 0.44, "HISS": 0.49, "r²SCAN": 0.31}], "agreement": {"margin": 0.05, "all methods": {"on_each_member's_sign": {"agree": 3, "disagree": 0}, "on_each_pair's_order": {"agree": 3, "disagree": 0}}, "HISS against HSE06": {"on_each_member's_sign": {"agree": 3, "disagree": 0}, "on_each_pair's_order": {"agree": 3, "disagree": 0}, "mean_difference": 0.0433, "mean_absolute_difference_as_percent_of_the_mean_size": 12.3, "mean_absolute_difference_in_changes_between_members_as_percent_of_their_mean_size": 5.0}, "r²SCAN against HSE06": {"on_each_member's_sign": {"agree": 3, "disagree": 0}, "on_each_pair's_order": {"agree": 3, "disagree": 0}, "mean_difference": -0.0867, "mean_absolute_difference_as_percent_of_the_mean_size": 24.5, "mean_absolute_difference_in_changes_between_members_as_percent_of_their_mean_size": 20.0}}}, {"quantity": "the reaction energy, in eV", "methods_and_checks": ["Plane-wave PAW DFT, with waves that fade out about a cutoff of 510 eV and end at 561, the one k-point (¼, ¼, ¼) and 0.01 eV of Gaussian smearing. A learned potential proposed each route, and r²SCAN and HSE06 each relaxed its ends and its elastic band, unless a member's note says otherwise. The other hybrids are single points on HSE06's path, and the other functionals on r²SCAN's. Each member has its own lowest route, so the partner atoms can differ, as well as what the series changes. A route has a start and an end. Each is this route's own local minimum, with the reactants or the products side by side, and their lowest form can lie well under it. Against 10 measured activation energies of H₂'s reaction with dangling bonds and of the H's loss, with zero-point terms, HSE06 was 0.35 eV off on average (16% of their size). That missed our marks, but beat predicting no change between like cases. The others' mean misses were: HISS 0.36 eV (17%), r²SCAN 0.39 eV (18%). At the Si and Ge of a channel, its barriers counted from H₂ in the gas were on average 0.33 eV too low (21%), and its energies to free an H atom 0.48 eV too high (18%). Some of the measured barriers count from H₂ dissolved in the oxide, which could move that first error by 0.1 eV (6%) either way. Those are all in Si, SiGe, SiC or SiO₂, and no other material's, passivant's or step's energy was checked."], "members": [{"member": "25%: a vacancy of O, with amorphous InGa₃Zn₂O₈", "note": "In r²SCAN another route's end, with the products placed otherwise, lies 0.38 eV under this one's, so the barrier from there is that much higher.", "HSE06": 1.51, "HISS": 1.64, "r²SCAN": 1.57}, {"member": "50%: a vacancy of O, with amorphous InGaZnO₄", "HSE06": 1.42, "HISS": 1.52, "r²SCAN": 1.5}, {"member": "75%: a vacancy of O, with amorphous In₃GaZn₂O₈", "note": "In r²SCAN another route's end, with the products placed otherwise, lies 0.21 eV under this one's, so the barrier from there is that much higher.", "HSE06": 1.34, "HISS": 1.48, "r²SCAN": 1.38}], "agreement": {"margin": 0.05, "all methods": {"on_each_member's_sign": {"agree": 3, "disagree": 0}, "on_each_pair's_order": {"agree": 2, "disagree": 0, "too_close_to_tell": 1}}, "HISS against HSE06": {"on_each_member's_sign": {"agree": 3, "disagree": 0}, "on_each_pair's_order": {"agree": 2, "disagree": 0, "too_close_to_tell": 1}, "mean_difference": 0.123, "mean_absolute_difference_as_percent_of_the_mean_size": 8.7, "mean_absolute_difference_in_changes_between_members_as_percent_of_their_mean_size": 23.5}, "r²SCAN against HSE06": {"on_each_member's_sign": {"agree": 3, "disagree": 0}, "on_each_pair's_order": {"agree": 3, "disagree": 0}, "mean_difference": 0.06, "mean_absolute_difference_as_percent_of_the_mean_size": 4.2, "mean_absolute_difference_in_changes_between_members_as_percent_of_their_mean_size": 23.5}}}]}